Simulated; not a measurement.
{"formula": "Zr2FeSi", "space_group": "Amm2", "property": "electric field gradients and quadrupole couplings", "method": {"name": "r²SCAN", "program": "dft", "known_error": "In our tests on 74 crystals, none a known magnet or with a U, 83 quadrupole couplings lay typically 10% from the measured ones, but small ones can be far off, and in four salts with nearly degenerate d orbitals Fe's Mössbauer splittings were mostly 1.6 to 3 times too large."}, "notes": ["The gradients are for atoms at rest. Vzz is the tensor's principal value of largest size. A coupling is the size of eQVzz/h, for the isotope's tabulated quadrupole moment Q (Stone, IAEA, INDC(NDS)-0833, 2021). A site's number counts its element's sites in the structure's order.", "The gradients are those of the magnetic state, whose order, uneven filling of the orbitals or slight distortion can give a site a gradient or an asymmetry that the structure's symmetry forbids. Where it makes a site's atoms differ, the largest is given. An NQR line leaves out the hyperfine field of that order, which would split it.", "The remaining notes are on the crystal's structure and ground state.", "r²SCAN puts the magnetic metals Cr, Fe and Co too low in energy beside many of their compounds, so one that has been made can seem unstable, most of all where that element is among its competing phases.", "r²SCAN can give a metal moments that are too large, or that the real one lacks, and can choose the wrong order."], "caution": "Some of these results are doubtful; see the notes after them.", "values": {"sites": {"Zr1": {"Vzz_1e21_V_per_m2": -3.51, "asymmetry": 0.74, "Vzz_axis": "along c (towards a neighbouring Fe)", "isotope": "91Zr", "quadrupole_coupling_size_MHz": 14.9, "highest_NQR_line_MHz": 4.12}, "Zr2": {"Vzz_1e21_V_per_m2": -2.21, "asymmetry": 0.06, "Vzz_axis": "along b", "isotope": "91Zr", "quadrupole_coupling_size_MHz": 9.39, "highest_NQR_line_MHz": 2.81}, "Fe": {"Vzz_1e21_V_per_m2": 4.58, "asymmetry": 0.8}, "Si": {"Vzz_1e21_V_per_m2": 0.76, "asymmetry": 0.5}}}, "structure": {"cell": {"a": 3.904, "b": 3.608, "c": 10.096}, "sites": [["Zr", "2a", 0, 0, 0], ["Zr", "2b", 0.5, 0, 0.2872], ["Fe", "2a", 0, 0, 0.7276], ["Si", "2b", 0.5, 0, 0.5745]], "relaxed_in": "r²SCAN", "starting_structure": "a calculated one from the Alexandria database"}, "ground_state": {"method": "r²SCAN", "program": "dft", "energy_above_hull_meV_per_atom": 136, "magnetic_order": "antiferromagnetic"}, "notes_on_the_results": {"notes": ["At Fe and Si, a coarser mesh of k-points may change the gradient by up to a quarter, or by 0.04 × 10²¹ V/m² where it is small.", "Where the asymmetry is near 1, Vzz's sign and axis say little."]}, "run_times": {"this_property": ["r²SCAN single point with electric field gradients, 2 runs (8 atoms, spin-polarised): 27 s (1,280 k-points) and 48 s (2,688 k-points) on 16 vCPUs (AMD EPYC)."]}}